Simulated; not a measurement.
{"formula": "BaCuGe", "space_group": "Pnma", "property": "relaxed structure and formation energy", "method": {"name": "r²SCAN", "program": "dft", "known_error": "On alloys and other crystals with few anions or none in our tests, it missed measured formation enthalpies by 0.05 eV per atom and volumes by 1.5% on average. Its competing phases and elements may have used any of our builds. Put on one zero, their energies agreed within 0.13 meV per atom in nine of ten, but about one magnetic run in fifty ended in another state."}, "notes": ["The hull is built from a list of measured and predicted phases of these elements, in the same method. Most of those were relaxed by a learned potential and then loosely by DFT, which in a few left the potential's cell as it was.", "In our tests the cohesive energies of 22 transition metals missed by 0.4 eV per atom on average, and a compound carries its elements' errors in proportion.", "The states at the Fermi level are averaged over about 0.1 eV.", "The formation energy is relative to bcc Ba, fcc Cu and diamond Ge."], "structure": {"cell": {"a": 7.732, "b": 4.245, "c": 9.884}, "sites": [["Ba", "4c", 0.0006, 0.25, 0.1974], ["Cu", "4c", 0.1036, 0.25, 0.5194], ["Ge", "4c", 0.298, 0.25, 0.94]], "relaxed_in": "r²SCAN", "before_relaxation": {"source": "a calculated one from the Open Quantum Materials Database", "space_group": "Pnma", "cell": {"a": 7.73, "b": 4.335, "c": 9.56}, "sites": [["Ba", "4c", 0.0025, 0.25, 0.1954], ["Cu", "4c", 0.1321, 0.25, 0.5385], ["Ge", "4c", 0.315, 0.25, 0.9362]]}}, "values": {"formation_energy_eV_per_atom": -0.417, "energy_above_hull_meV_per_atom": 62, "cohesive_energy_eV_per_atom": 3.69, "band_gap_eV": 0.0, "states_at_fermi_level_per_eV_per_atom": 0.52, "unenhanced_sommerfeld_coefficient_mJ_per_K2_per_mol_of_atoms": 1.23, "density_g_per_cm3": 5.6, "volume_Å3_per_atom": 27.04, "magnetic_order": "none", "dimensions_of_bonding": 3, "is_polar": false, "nearest_neighbours_Å": {"Cu–Ge": 2.39, "Ba–Cu": 3.28}, "neighbours": {"Ba": "6 Cu at 3.28 to 4.12 Å, 6 Ge at 3.42 to 3.91 Å and 4 Ba (2 at 4.00 and 2 at 4.25 Å)", "Cu": "3 Ge (2 at 2.39 and 1 at 2.40 Å), 2 Cu at 2.69 Å and 6 Ba at 3.28 to 4.12 Å", "Ge": "3 Cu (2 at 2.39 and 1 at 2.40 Å) and 5 Ba (2 at 3.42, 1 at 3.43 and 2 at 3.56 Å) [1 more Ba at 3.91 Å]"}, "shortest_distances_of_other_pairs_Å": {"Ge–Ge": 3.96}, "lowest_mixture_of_other_formulas": [{"formula": "BaGe", "space_group": "Cmcm", "share_of_atoms": 0.667, "formation_energy_eV_per_atom": -0.719, "structure_is_from": "the Materials Project"}, {"formula": "Cu", "share_of_atoms": 0.333}], "energy_above_that_mixture_meV_per_atom": 62}, "notes_on_the_results": {"notes": ["DFT reaches this structure both by itself and after a learned potential has taken the relaxation's first steps. No distortion of lower symmetry was looked for, except any that an order of spins or orbitals brings, so the crystal may be unstable against one.", "Another structure of this formula, one from Alexandria in space group P2_13, lies 21 meV per atom below the crystal. That structure has a formation energy of −0.438 eV per atom and 25.2 Å³ per atom, and is listed with 12 atoms in its primitive cell. On its own mesh of k-points, that structure's gap is zero in r²SCAN.", "No lower state came from starting with parallel or opposed spins."]}, "run_times": {"relaxation_and_ground_state": ["The learned potential PET-MAD, first guess at the structure, which DFT may not use (12 atoms): 11 s on 4 vCPUs (Intel Xeon).", "r²SCAN single point, 9 runs (12 atoms): from 13 s (112 k-points, light settings) to 36 s (108 k-points, spin-polarised, light settings) on 4 vCPUs (AMD EPYC), summing to 3.5 min.", "r²SCAN single point, 4 runs: from 10 s (12 atoms, 108 k-points, spin-polarised, light settings) to 26 s (24 atoms, 54 k-points, spin-polarised, light settings) on 16 vCPUs (AMD EPYC), summing to 65 s.", "r²SCAN relaxation (12 atoms, 120 k-points, 5 steps): 10 s on 16 vCPUs (AMD EPYC).", "r²SCAN relaxation (12 atoms, 54 k-points, 8 steps): 29 s on 4 vCPUs (AMD EPYC).", "r²SCAN single point with band energies (12 atoms, 144 k-points, bands at 156 k-points): 25 s on 16 vCPUs (AMD EPYC).", "Together these used 43 vCPU-minutes."]}}